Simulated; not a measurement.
{"formula": "Sc2Mn4Ni3C3", "space_group": "C2/c", "property": "Bader charges", "method": {"name": "r²SCAN, with Bader's analysis of the density", "program": "our DFT code", "known_error": "In our tests on over 100 crystals, our DFT code's and VASP's mean charges of an element differed by 0.01 e in the median, and by about 0.3 e at most, in perchlorates, where our DFT code's match a calculation with all the electrons."}, "notes": ["Sites are numbered by element in the order of the structure's list, and are given only where an element's atoms differ by 0.05 e or more.", "A Bader charge is not an oxidation state: in a salt it's usually smaller, and in an alloy it also counts how the atoms share the space.", "Our own script averages the atoms' charges, and gives any maximum of the density on a bond between two like atoms of a non-metal or metalloid to those atoms.", "Electrons between the atoms, as in an electride, count as an atom's unless the density has a maximum there.", "The remaining notes are on the crystal's structure and ground state.", "r²SCAN can give a metal moments that are too large, or that the real one lacks, and can choose the wrong order."], "structure": {"cell": {"a": 8.778, "b": 5.07, "c": 12.587, "beta": 103.99}, "sites": [["Sc", "8f", 0.0394, 0.0823, 0.878], ["Mn", "8f", 0.1109, 0.4064, 0.082], ["Mn", "8f", 0.227, 0.4216, 0.4187], ["Ni", "4e", 0, 0.4247, 0.25], ["Ni", "8f", 0.257, 0.3447, 0.7482], ["C", "4c", 0.25, 0.25, 0], ["C", "8f", 0.0883, 0.2634, 0.5]], "relaxed_in": "r²SCAN", "starting_structure": "a calculated one from the Open Quantum Materials Database"}, "values": {"mean_charges_e": {"Sc": 1.66, "Mn": 0.79, "Ni": -0.68, "C": -1.48}, "charges_of_unlike_sites_e": {"C1": -1.52, "C2": -1.46}, "mean_basin_volumes_Å3": {"Sc": 9.9, "Mn": 9.8, "Ni": 15.2, "C": 10.4}}, "ground_state": {"method": "r²SCAN", "program": "our DFT code", "energy_above_hull_meV_per_atom": 110, "magnetic_order": "antiferromagnetic"}, "run_times": {"this_property": ["Our DFT code, r²SCAN single point with Bader charges (24 atoms, 336 k-points, spin-polarised): 2.2 min on 16 vCPUs (AMD EPYC)."]}}